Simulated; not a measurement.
{"series": "AlH(CH3)2Cl* + Ti(CH3)Cl2* → Al(CH3)2Cl* + TiH(CH3)Cl2*, on the clean faces of conductors", "what_changes": "the face", "about": "These values are gathered from the members' own records, and the series may have further members that aren't given here. A pair of members is compared in the methods that have both. The methods disagree on it if two put it in opposite orders, each by more than any stated margin, and it's otherwise too close to tell if one is within that margin. Signs are counted likewise. A percentage is null where the mean size is within the margin. Agreement between methods doesn't show that they're right.", "quantities": [{"quantity": "the reaction's energy, in eV", "methods_and_checks": ["Plane-wave PAW DFT. rev-vdW-DF2 made the structures and vibrations, from starts that learned potentials proposed, and r²SCAN+rVV10, optB88-vdW and RPBE are single points on those structures. optB88-vdW is close kin to rev-vdW-DF2, so their agreement shows little, and RPBE has no dispersion, so it binds large fragments too weakly. A star marks what is adsorbed. Each fragment is alone in its cell on a clean face, where a film that grows is crowded and rough. Energies are electronic, with no zero-point energy unless they say so. Against 9 binding energies of H, O and small molecules on Ru, Rh and Ir, derived from measurements, the mean absolute error was 0.33 eV (29% of the mean size) in rev-vdW-DF2, 0.49 (43%) in r²SCAN+rVV10, 0.33 (29%) in optB88-vdW and 0.29 (25%) in RPBE. In rev-vdW-DF2, all of them were too strong. RPBE's error is mostly that of NH₃ and two alkanes, which it binds too weakly or not at all. In rev-vdW-DF2, 7 differences between them of over 0.2 eV (0.61 on average) were 25% off, and 100% had the right sign. So rev-vdW-DF2 missed our pass mark (0.2 eV and 25%, with differences under 50% off and 85% right in sign). Trends between faces are barely tested. No measured case had a halogen, a precursor or a large ligand, or was on Mo or a compound. In all 26 whole reactions that were checked against tabulated enthalpies (of metal halides, carbonyls and RuO₄), all four methods put the way from the gaseous precursor to the film too far uphill, by a mean 1.6 to 1.9 eV a molecule (47% to 57% of the mean size). Their spread doesn't show this error, and how it's shared among the steps is unknown."], "members": [{"member": "Al₃Ti(110)", "note": "Ti(CH3)Cl2* has a moment in r²SCAN+rVV10 that differs from rev-vdW-DF2's by over 2 μB, so that energy may include the slab's own magnetism. ", "rev-vdW-DF2": -0.23, "r²SCAN+rVV10": -0.02, "optB88-vdW": -0.24, "RPBE": -0.26}, {"member": "γ-TiAl(110)", "note": "AlH(CH3)2Cl* is 0.19 eV higher in rev-vdW-DF2 in the lowest pose found with no bond past the usual limit. Ti(CH3)Cl2* has a moment, but r²SCAN+rVV10 would make the whole slab a magnet. So that method ran without spin, and its energy includes rev-vdW-DF2's change with spin, of -0.01 eV. Ti(CH3)Cl2* has a moment in RPBE that differs from rev-vdW-DF2's by over 2 μB, so that energy may include the slab's own magnetism.", "rev-vdW-DF2": -0.48, "r²SCAN+rVV10": -0.48, "optB88-vdW": -0.54, "RPBE": -0.55}], "agreement": {"margin": 0.05, "all methods but RPBE": {"on_each_member's_sign": {"agree": 1, "disagree": 0, "too_close_to_tell": 1}, "on_each_pair's_order": {"agree": 1, "disagree": 0}}, "all methods": {"on_each_member's_sign": {"agree": 1, "disagree": 0, "too_close_to_tell": 1}, "on_each_pair's_order": {"agree": 1, "disagree": 0}}, "r²SCAN+rVV10 against rev-vdW-DF2": {"on_each_member's_sign": {"agree": 1, "disagree": 0, "too_close_to_tell": 1}, "on_each_pair's_order": {"agree": 1, "disagree": 0}, "mean_difference": 0.105, "mean_absolute_difference_as_percent_of_the_mean_size": 29.6, "mean_absolute_difference_in_changes_between_members_as_percent_of_their_mean_size": 84.0}, "optB88-vdW against rev-vdW-DF2": {"on_each_member's_sign": {"agree": 2, "disagree": 0}, "on_each_pair's_order": {"agree": 1, "disagree": 0}, "mean_difference": -0.035, "mean_absolute_difference_as_percent_of_the_mean_size": 9.9, "mean_absolute_difference_in_changes_between_members_as_percent_of_their_mean_size": 20.0}, "RPBE against rev-vdW-DF2": {"on_each_member's_sign": {"agree": 2, "disagree": 0}, "on_each_pair's_order": {"agree": 1, "disagree": 0}, "mean_difference": -0.05, "mean_absolute_difference_as_percent_of_the_mean_size": 14.1, "mean_absolute_difference_in_changes_between_members_as_percent_of_their_mean_size": 16.0}}}, {"quantity": "the barrier, as the rise from the reactants to the highest of them, the top and the products, in eV", "methods_and_checks": ["Plane-wave PAW DFT. rev-vdW-DF2 made the structures and vibrations, from starts that learned potentials proposed, and r²SCAN+rVV10, optB88-vdW and RPBE are single points on those structures. optB88-vdW is close kin to rev-vdW-DF2, so their agreement shows little, and RPBE has no dispersion, so it binds large fragments too weakly. A star marks what is adsorbed. Each fragment is alone in its cell on a clean face, where a film that grows is crowded and rough. Energies are electronic, with no zero-point energy unless they say so. Against 15 barriers of small molecules on Ru, Rh, Ir and NiAl, derived from measurements (three are those of functionals that match molecular beams, one of them RPBE), the mean absolute error was 0.41 eV (46% of the mean size) in rev-vdW-DF2, 0.50 (55%) in r²SCAN+rVV10, 0.35 (39%) in optB88-vdW and 0.16 (18%) in RPBE. On average rev-vdW-DF2 put the 7 from the gas 0.56 eV (77%) too low, the 5 splittings on the surface 0.29 eV (31%) too low and the 3 recombinations 0.28 eV (22%) too high. In rev-vdW-DF2, 29 differences between them of over 0.2 eV (0.87 on average) were 58% off, and 86% had the right sign. So rev-vdW-DF2 missed our pass mark (0.2 eV and 25%, with differences under 50% off and 85% right in sign). RPBE met it. Trends between faces are barely tested. No measured case had a halogen, a precursor or a large ligand, or was on Mo or a silicide. In all 26 whole reactions that were checked against tabulated enthalpies (of metal halides, carbonyls and RuO₄), all four methods put the way from the gaseous precursor to the film too far uphill, by a mean 1.6 to 1.9 eV a molecule (47% to 57% of the mean size). Their spread doesn't show this error, and how it's shared among the steps is unknown."], "members": [{"member": "Al₃Ti(110)", "note": "On the lowest proposed path DFT couldn't converge this step's saddle, so the barrier is only an estimate, which may be too high or too low. Ti(CH3)Cl2* has a moment in r²SCAN+rVV10 that differs from rev-vdW-DF2's by over 2 μB, so that energy may include the slab's own magnetism. The top had the program's warning on its electronic state: unconfirmed state. ", "rev-vdW-DF2": 0.96, "r²SCAN+rVV10": 0.97, "optB88-vdW": 0.95, "RPBE": 1.22}, {"member": "γ-TiAl(110)", "note": "AlH(CH3)2Cl* is 0.19 eV higher in rev-vdW-DF2 in the lowest pose found with no bond past the usual limit. Ti(CH3)Cl2* has a moment, but r²SCAN+rVV10 would make the whole slab a magnet. So that method ran without spin, and its energy includes rev-vdW-DF2's change with spin, of -0.01 eV. Ti(CH3)Cl2* has a moment in RPBE that differs from rev-vdW-DF2's by over 2 μB, so that energy may include the slab's own magnetism. ", "rev-vdW-DF2": 0.31, "r²SCAN+rVV10": 0.34, "optB88-vdW": 0.26, "RPBE": 0.62}], "agreement": {"margin": 0.05, "all methods but RPBE": {"on_each_member's_sign": {"agree": 2, "disagree": 0}, "on_each_pair's_order": {"agree": 1, "disagree": 0}}, "all methods": {"on_each_member's_sign": {"agree": 2, "disagree": 0}, "on_each_pair's_order": {"agree": 1, "disagree": 0}}, "r²SCAN+rVV10 against rev-vdW-DF2": {"on_each_member's_sign": {"agree": 2, "disagree": 0}, "on_each_pair's_order": {"agree": 1, "disagree": 0}, "mean_difference": 0.02, "mean_absolute_difference_as_percent_of_the_mean_size": 3.1, "mean_absolute_difference_in_changes_between_members_as_percent_of_their_mean_size": 3.1}, "optB88-vdW against rev-vdW-DF2": {"on_each_member's_sign": {"agree": 2, "disagree": 0}, "on_each_pair's_order": {"agree": 1, "disagree": 0}, "mean_difference": -0.03, "mean_absolute_difference_as_percent_of_the_mean_size": 4.7, "mean_absolute_difference_in_changes_between_members_as_percent_of_their_mean_size": 6.2}, "RPBE against rev-vdW-DF2": {"on_each_member's_sign": {"agree": 2, "disagree": 0}, "on_each_pair's_order": {"agree": 1, "disagree": 0}, "mean_difference": 0.285, "mean_absolute_difference_as_percent_of_the_mean_size": 44.9, "mean_absolute_difference_in_changes_between_members_as_percent_of_their_mean_size": 7.7}}}]}